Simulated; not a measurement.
{"formula": "K6ZnF12", "space_group": "R-3", "property": "relaxed structure and formation energy", "method": {"name": "r²SCAN", "program": "dft", "known_error": "On oxides and halides in our tests, it missed measured formation enthalpies by 0.07 eV per atom and volumes by 1% on average. Its competing phases and elements may have used any of our builds. Put on one zero, their energies agreed within 0.13 meV per atom in nine of ten, but about one magnetic run in fifty ended in another state."}, "notes": ["A learned potential took the relaxation's first steps, and DFT finished it. No distortion of lower symmetry was looked for, except any that an order of spins or orbitals brings, so the crystal may be unstable against one.", "The hull is built from a list of measured and predicted phases of these elements, in the same method. Most of those were relaxed by a learned potential and then loosely by DFT, which in a few left the potential's cell as it was.", "The states at the Fermi level are averaged over about 0.1 eV.", "A label such as F1 counts that element's sites, in the structure's order.", "The formation energy is relative to bcc K, hcp Zn and F₂ molecules.", "Our list of phases has no other structure of this formula, so none was compared.", "r²SCAN can give a metal moments that are too large, or that the real one lacks, and can choose the wrong order."], "caution": "Some of these results are doubtful; see the notes after them.", "structure": {"cell": {"a": 10.838, "c": 10.237}, "sites": [["K", "18f", 0.0573, 0.4852, 0.3271], ["Zn", "3a", 0, 0, 0], ["F", "18f", 0.0349, 0.1651, 0.8948], ["F", "18f", 0.0673, 0.4934, 0.0603]], "relaxed_in": "r²SCAN", "before_relaxation": {"source": "a calculated one from the Alexandria database", "space_group": "R-3", "cell": {"a": 11.038, "c": 10.442}, "sites": [["K", "18f", 0.058, 0.4859, 0.3284], ["Zn", "3a", 0, 0, 0], ["F", "18f", 0.0354, 0.1672, 0.8953], ["F", "18f", 0.0681, 0.4946, 0.0595]]}}, "values": {"formation_energy_eV_per_atom": -2.302, "energy_above_hull_meV_per_atom": 50, "cohesive_energy_eV_per_atom": 3.2, "band_gap_eV": 0.0, "states_at_fermi_level_per_eV_per_atom": 0.57, "unenhanced_sommerfeld_coefficient_mJ_per_K2_per_mol_of_atoms": 1.34, "density_g_per_cm3": 2.53, "volume_Å3_per_atom": 18.27, "magnetic_order": "ferromagnetic", "kind_of_order_is_decided_in_this_method": true, "net_moment_μB_per_formula_unit": 4.0, "dimensions_of_bonding": 3, "is_polar": false, "nearest_neighbours_Å": {"Zn–F": 1.96, "F–F": 1.97, "K–F": 2.6}, "neighbours": {"K": "7 F at 2.60 to 2.73 Å", "Zn": "6 F at 1.96 Å [ZnF₆ octahedron]", "F1": "1 Zn at 1.96 Å and 3 K (1 at 2.60, 1 at 2.62 and 1 at 2.72 Å)", "F2": "1 F at 1.97 Å and 4 K at 2.63 to 2.73 Å"}, "shortest_distances_of_other_pairs_Å": {"K–Zn": 3.7, "K–K": 3.7}, "lowest_mixture_of_other_formulas": [{"formula": "K3ZnF6", "space_group": "I4/m", "share_of_atoms": 0.526, "formation_energy_eV_per_atom": -2.625, "structure_is_by_analogy": true}, {"formula": "KF2", "space_group": "I4/mmm", "share_of_atoms": 0.474, "formation_energy_eV_per_atom": -2.048, "structure_is_from": "our own calculations"}], "energy_above_that_mixture_meV_per_atom": 50}, "notes_on_the_results": {"notes": ["The relaxed crystal is itself among the listed phases, one from Alexandria.", "Its largest moments lie on anions, and r²SCAN could have missed a gap that needs a distortion, or an order of the orbitals or charges.", "Its Fermi level lies less than 0.1 eV above a gap of about 0.6 eV, with 1 electron between them for every 19 atoms, and less than 0.1 eV below a gap of about 0.6 eV, with 1 hole between them for every 19 atoms. The crystal's carriers and moments are those of holes in its anions' p bands. A functional without exact exchange spreads such holes too far, and so can a hybrid on the same symmetric structure. A real crystal would probably trap them, on single anions or in bonds between two, and not be a magnetic metal."]}, "run_times": {"relaxation_and_ground_state": ["The learned potential PET-MAD, first guess at the structure, which DFT may not use (19 atoms): 18 s on 4 vCPUs (AMD EPYC).", "r²SCAN single point, 3 runs (19 atoms): from 16 s (4×4×4 k-mesh, light settings) to 82 s (54 k-points, spin-polarised) on 4 vCPUs (Intel Xeon), summing to 2.0 min.", "r²SCAN single point, 10 runs (spin-polarised): from 4 s (19 atoms, 4×4×4 k-mesh, light settings) to 44 s (38 atoms, 32 k-points, light settings) on 16 vCPUs, summing to 3.9 min.", "r²SCAN relaxation (19 atoms, 128 k-points, spin-polarised, 9 steps): 44 s on 16 vCPUs (Intel Xeon).", "r²SCAN single point with band energies, 2 runs (19 atoms, 324 k-points, spin-polarised): 39 s (bands at 25 k-points) and 2.7 min (bands at 136 k-points) on 16 vCPUs (Intel Xeon).", "Together these used 2.3 vCPU-hours."]}}